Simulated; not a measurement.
{"formula": "Tl2Sc2SnS6", "space_group": "C2/m", "property": "band gap", "method": {"name": "HSE06, without phonons or spin–orbit coupling, but for the values that name the coupling", "program": "dft", "known_error": "In our tests on 150 semiconductors to which it gave 1 to 4 eV, HSE06 missed the measured gap by 0.3 eV on average, and was up to about 1 eV too narrow in ionic ones."}, "notes": ["HSE06's band edges were sought on its k-mesh, at points where the ground state's bands lie at or near their edges, and where its own levels pointed to a narrower gap. So a place that symmetry doesn't fix is usually taken from those bands, and is only rough.", "The change that spin–orbit coupling makes to the gap is from HSE06 made self-consistent with it.", "Coordinates of k are in the reciprocal axes of the conventional cell."], "structure": {"cell": {"a": 6.459, "b": 11.214, "c": 7.849, "beta": 106.27}, "sites": [["Tl", "4g", 0, 0.1685, 0], ["Sc", "4h", 0, 0.3316, 0.5], ["Sn", "2c", 0, 0, 0.5], ["S", "4i", 0.2648, 0, 0.311], ["S", "8j", 0.2314, 0.1644, 0.6902]], "relaxed_in": "r²SCAN+rVV10", "starting_structure": "a calculated one from the Alexandria database"}, "values": {"band_gap_eV": 1.22, "gap_type": "indirect", "valence_top_at": "zone-boundary point k = (0, 0, 0.5)", "conduction_bottom_at": "near k = (0.66, 0, −0.48)", "least_direct_gap_eV": 1.75, "least_direct_gap_at": "zone-boundary point k = (0, 0, 0.5)", "band_gap_with_spin_orbit_eV": 1.19, "least_direct_gap_with_spin_orbit_eV": 1.72}, "ground_state": {"method": "r²SCAN+rVV10", "program": "dft", "energy_above_hull_meV_per_atom": 26, "band_gap_eV": 0.76, "band_gap_with_spin_orbit_eV": 0.74, "magnetic_order": "none"}, "run_times": {"this_property": ["HSE06 single point with band energies, 2 runs (11 atoms): 14 s (18 k-points, bands at 1 k-point) and 39 s (80 k-points, bands at 6 k-points) on 16 vCPUs (Intel Xeon).", "HSE06+SOC single point with band energies (11 atoms, 18 k-points, bands at 1 k-point): 68 s on 16 vCPUs (Intel Xeon).", "Together these used 32 vCPU-minutes."]}}